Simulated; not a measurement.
{"formula": "Rb2Cd3SnP4", "space_group": "Cm", "property": "orbital make-up of the electronic states", "method": {"name": "r²SCAN+rVV10, with Löwdin's projections of the states", "program": "our DFT code", "known_error": "In our tests on 61 crystals, our DFT code and VASP agreed within 0.05 eV on a centre and 1 point on a share nine times in ten, but another choice of orbitals often changes a share by 10 to 60% of itself, and typically moves a centre by 0.1 eV, or by 0.3 for an early metal's d and 0.7 for a metal's p."}, "notes": ["Our DFT code projects the states on free atoms' orbitals, made orthogonal by Löwdin's method, and our own script averages over energy, so counts and shares are approximate.", "A shell's centre is the mean energy of the middle 80% of its filled states, over all its element's atoms, and its marks are the means around their 10% and 90% points. Its count includes its share of the bonds, so a formally empty shell has one too.", "In our tests against measurement (in arXiv:1505.05245 and arXiv:2007.11150), r²SCAN put the d states of Zn and Cd 1.6 to 3.2 eV too high.", "Energies are from the Fermi level, and states are counted down to −17 eV. A shell may have gaps between its marks, so its centre is a mean and needn't be a level. Weight in a distant band can pull a mark far out, and the centre too.", "Densities of states are of both spins, and are converged to about 5%, except beside narrow peaks and in dips. Those at the Fermi level are averaged over about 0.1 eV, so beside a steep edge they take in its tail.", "The empty d shell of Rb isn't projected on, though those of Ca, Sr and Ba are. So the other atoms' figures take in part of that weight, and can read up to about a fifth higher than they would beside one of those three.", "The rest of the states lies in shells that aren't named, such as most elements' outer s, or in no orbital, as between the atoms. Most metals' empty p shells aren't projected on, so their neighbours' counts and shares take in part of that weight.", "These states are calculated without spin–orbit coupling, which would split Rb 4p and Sn 5p."], "caution": "The crystal's structure or ground state is in some doubt; see the notes after the results.", "structure": {"cell": {"a": 18.209, "b": 4.311, "c": 7.486, "beta": 114.27}, "sites": [["Rb", "2a", 0, 0, 0], ["Rb", "2a", 0.4976, 0, 0.4824], ["Cd", "2a", 0.1726, 0, 0.5128], ["Cd", "2a", 0.2978, 0, 0.9695], ["Cd", "2a", 0.6725, 0, 0.9847], ["Sn", "2a", 0.8077, 0, 0.4546], ["P", "2a", 0.1323, 0, 0.7943], ["P", "2a", 0.3547, 0, 0.6788], ["P", "2a", 0.6541, 0, 0.3111], ["P", "2a", 0.8559, 0, 0.1817]], "relaxed_in": "r²SCAN+rVV10", "starting_structure": "a calculated one, made by putting other elements into a structure from the Materials Project or the Crystallography Open Database and relaxing it with the learned potential PET-OMat"}, "values": {"filled_shells": {"Rb 4p": {"electrons_per_atom": 6.0, "centre_eV": -11.73, "lower_mark_eV": -12.0, "upper_mark_eV": -11.2}, "Cd 4d": {"electrons_per_atom": 10.0, "centre_eV": -8.63, "lower_mark_eV": -9.2, "upper_mark_eV": -8.1}, "Sn 5s": {"electrons_per_atom": 1.3, "centre_eV": -8.29, "lower_mark_eV": -11.9, "upper_mark_eV": -5.7}, "Sn 5p": {"electrons_per_atom": 2.3, "centre_eV": null, "lower_mark_eV": null, "upper_mark_eV": -2.4}, "P 3p": {"electrons_per_atom": 4.4, "centre_eV": -2.28, "lower_mark_eV": -5.5, "upper_mark_eV": -0.8}}, "states_at_the_fermi_level_per_eV_per_atom": 0.036, "mean_states_per_eV_per_atom_in_ranges_from_the_fermi_level": {"−1.5 to 0 eV": 0.5, "−0.3 to 0 eV": 0.1, "0 to 0.3 eV": 0.023, "0 to 1.5 eV": 0.083}, "shares_at_the_fermi_level_percent": {"P 3p": 79, "Sn 5s": 5, "Cd 4d": 4, "Sn 5p": 3, "the rest": 9}, "states_at_the_fermi_level_per_eV_per_atom_of_its_element": {"Cd 4d": 0.005, "Sn 5s": 0.017, "Sn 5p": 0.011, "P 3p": 0.071}}, "ground_state": {"method": "r²SCAN+rVV10", "program": "our DFT code", "energy_above_hull_meV_per_atom": 1, "magnetic_order": "none"}, "notes_on_the_results": {"notes": ["Part of Sn 5p lies far down, among the s bands, which pull its lower mark down to −10.7 eV, and can pull its centre too, which comes out at −4.98 eV, so neither is given as a value.", "Within 1.5 eV of the Fermi level the density of states, per eV and atom and averaged over about 0.1 eV, is highest (0.88) at −1.05 eV. It stays above half of that from −2.12 to −0.68 eV, which reaches beyond those 1.5 eV. Within 1.5 eV of the Fermi level it is lowest (0.021) at +0.05 eV.", "The remaining notes are on the crystal's structure and ground state.", "The ground state's bands, in r²SCAN+rVV10, touch or overlap only slightly, and that functional can close a real gap."]}, "run_times": {"this_property": ["Our DFT code, r²SCAN+rVV10 single point with density of states (10 atoms, 405 k-points, 2,560-point k-mesh for the density of states): 2.9 min on 16 vCPUs (Intel Xeon)."]}}